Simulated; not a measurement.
{"material": "amorphous Hf₈₀Ta₁₅Zr₅ oxide", "nominal_atomic_percent": {"Hf": 26.02, "O": 67.48, "Ta": 4.88, "Zr": 1.63}, "how_its_cells_were_made": "The learned potential PET-MAD-S 1.6 cooled 6 melts of about 100 atoms (starting temperature 4000 to 4500 K) at 87 to 99 K/ps, with its pressure corrected to DFT's, to 45% of their starting temperature, and then to 300 K in a few ps. VASP, in r²SCAN+rVV10 without spin, then relaxed each glass's atoms and volume at 0 K. Springs kept the hot anions from pairing. So fast a quench leaves more disorder than a real glass has, and the composition may really crystallise or unmix.", "cell": "Number 5 of 6. One cell's values scatter about the glass's.", "atoms_in_the_cell": {"Hf": 26, "O": 66, "Ta": 4, "Zr": 2}, "structure": {"method": "A learned potential's quench, last relaxed in r²SCAN+rVV10 by our DFT code.", "cubic_cell_side_angstrom": 10.57, "positions_angstrom": {"Hf": [[8.2, 3.22, 8.36], [3.13, 5.45, 3.66], [10.23, 9.18, 10.03], [5.18, 6.34, 1.11], [0.05, 10.17, 3.96], [4.87, 9.69, 5.88], [7.25, 9.0, 0.69], [6.57, 3.29, 1.24], [3.04, 1.59, 7.39], [7.53, 9.68, 8.29], [2.01, 6.71, 10.13], [7.6, 0.64, 3.75], [1.55, 8.79, 7.45], [8.06, 4.17, 4.59], [5.17, 2.94, 5.41], [6.74, 8.0, 3.86], [2.24, 0.6, 0.06], [3.08, 1.25, 3.6], [6.33, 6.31, 6.5], [3.15, 3.65, 0.9], [9.73, 0.89, 7.07], [9.07, 6.63, 8.18], [4.48, 9.32, 9.42], [0.7, 3.73, 9.21], [0.77, 2.99, 5.38], [0.55, 6.98, 5.05]], "O": [[0.5, 7.61, 0.73], [1.61, 4.96, 5.13], [2.03, 3.99, 2.74], [1.73, 9.75, 2.84], [0.36, 6.17, 3.09], [4.72, 5.85, 7.72], [6.64, 4.28, 6.06], [9.36, 0.57, 2.72], [1.49, 3.45, 7.29], [8.56, 10.47, 10.09], [10.0, 3.73, 3.81], [7.29, 4.24, 2.82], [9.82, 6.26, 6.33], [4.04, 9.99, 3.88], [0.66, 8.97, 5.58], [5.32, 7.71, 5.4], [7.1, 2.33, 4.69], [4.01, 3.46, 7.65], [6.39, 5.09, 0.1], [4.76, 2.3, 3.56], [5.56, 7.91, 10.57], [6.75, 9.79, 5.01], [4.43, 4.74, 2.23], [3.88, 5.36, 10.25], [3.47, 9.63, 0.82], [5.02, 7.58, 2.83], [9.22, 8.98, 1.32], [9.68, 9.62, 7.89], [7.21, 5.33, 8.26], [8.01, 2.92, 10.43], [9.19, 0.36, 5.2], [2.52, 7.38, 3.89], [3.05, 7.95, 8.94], [9.58, 4.76, 8.85], [3.07, 9.94, 6.79], [7.46, 6.26, 4.69], [7.53, 7.2, 1.97], [2.21, 2.53, 9.87], [4.86, 1.16, 6.34], [1.39, 9.94, 9.16], [0.35, 0.27, 0.59], [5.57, 9.22, 7.71], [3.11, 7.04, 1.37], [2.05, 7.04, 6.54], [6.26, 2.95, 8.49], [10.48, 2.89, 0.99], [4.25, 4.92, 5.18], [6.84, 9.64, 2.54], [1.39, 4.84, 0.47], [4.88, 3.05, 0.1], [1.06, 1.4, 4.08], [8.35, 8.04, 9.63], [7.62, 7.72, 7.18], [9.97, 2.14, 8.82], [3.67, 0.58, 9.1], [1.11, 1.12, 6.73], [2.88, 1.72, 1.68], [0.34, 7.51, 8.79], [6.27, 10.16, 9.91], [7.28, 1.54, 1.87], [2.94, 2.46, 5.35], [9.63, 8.18, 3.76], [1.82, 5.37, 8.66], [7.8, 1.01, 7.68], [9.42, 3.01, 6.31], [9.4, 5.45, 1.27]], "Ta": [[9.58, 7.25, 2.02], [5.39, 4.49, 9.01], [0.14, 4.36, 2.1], [3.24, 8.63, 2.57]], "Zr": [[9.13, 1.37, 0.78], [2.81, 5.11, 6.93]]}}, "density": {"method": "The volume that VASP's r²SCAN+rVV10 gave after the learned potential's quench.", "known_error": "It was 4% from the measured density (root mean square) in 45 oxide glasses and dense films.", "g_per_cm3": 9.28}, "thermal_conductivity": {"method": "Calculated by the harmonic theory of Allen and Feldman, in r²SCAN+rVV10 without spin, by our plane-wave PAW DFT code. That relaxed the cell's atoms again at its volume, to 0.003 eV/Å, and found its force constants by perturbation theory, at 500 eV and Γ. They were interpolated to 4×4×4 wavevectors, with the long-ranged forces of the Born charges. A mode's diffusivity sums its couplings to the others by the heat flux, and we gave that sum's delta function a Gaussian's standard deviation of 1.2 meV, which is four spacings of the lower half of the modes. The modes have Bose–Einstein statistics, and the structure is frozen at every temperature. Anharmonicity, the long free paths of sound waves, any electrons' heat and a film's interfaces are left out.", "known_error": "It usually reads low, and it failed its check on films. For about 55 bulk oxide glasses at room temperature, it gave a median 0.8 of the measured value, and 0.65 to 1.1 for eight in ten. About a quarter of those were measured as diffusivities, which we multiplied by our own heat capacities. For 19 oxide and nitride films the median was 0.8 too, but that range was 0.5 to 1.6, and it predicted the changes between one laboratory's films no better than assuming none. In–Zn and In–Ga–Zn oxides read 0.45 to 0.75, and no oxide of Hf or Zr could be checked. Other temperatures are nearly unchecked, and the cold values can be much lower still, as Si₃N₄'s was at 100 K.", "at_300_k_w_per_m_k": 0.847, "along_x_y_and_z_at_300_k_w_per_m_k": [0.801, 0.869, 0.873], "by_temperature_w_per_m_k": {"100 K": 0.406, "150 K": 0.566, "200 K": 0.69, "250 K": 0.781, "300 K": 0.847, "400 K": 0.93, "500 K": 0.977, "600 K": 1.0}}, "dielectric_response": {"method": "Perturbation theory in r²SCAN+rVV10 by our DFT code, on a shifted 2×2×2 mesh, with the ions' part from the harmonic modes at Γ. One soft mode can dominate that part in a cell.", "known_error": "These weren't themselves checked against measurements. In 356 oxide cells both constants were a median 2% above those of a method in VASP, whose static constant erred by about 25% against measured oxides. That one was 1.6 to 1.8 times too high for five of nine films with much La or Zr, and only 0.4 to 0.6 of the four highest measured constants, those of Nb₂O₅, SrTa₂O₆, LaLuO₃ and a bismuth borate.", "electronic_dielectric_constant": 4.54, "static_dielectric_constant": 22.5, "mean_born_charges_e": {"Hf": 5.07, "O": -2.52, "Ta": 5.97, "Zr": 5.32}}, "run_times": ["r²SCAN+rVV10 relaxation, perturbation theory with a field and Allen–Feldman sums in our DFT code (98 atoms): 721 s on 16 vCPUs (AMD EPYC)."]}